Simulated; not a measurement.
{"material": "amorphous Ca₇₀Zr₂₀Mg₁₀", "nominal_atomic_percent": {"Ca": 70.0, "Mg": 10.0, "Zr": 20.0}, "how_its_cells_were_made": "The learned potential PET-MAD-S 1.6 cooled 6 melts of about 100 atoms (starting temperature 1700 to 2000 K) at 18 to 22 K/ps, with its pressure corrected to DFT's, to 45% of their starting temperature, and then to 300 K in a few ps. VASP, in r²SCAN at one k-point, without spin, then relaxed each glass's atoms and volume at 0 K. So fast a quench leaves more disorder than a real glass has, and the composition may really crystallise or unmix.", "caution": "Some of these results are doubtful; see the notes after them.", "cell": "Number 6 of 6. One cell's values scatter about the glass's.", "atoms_in_the_cell": {"Ca": 70, "Mg": 10, "Zr": 20}, "structure": {"method": "A learned potential's quench, relaxed in r²SCAN by VASP.", "cubic_cell_side_angstrom": 15.499, "positions_angstrom": {"Ca": [[5.11, 10.68, 2.14], [0.2, 14.23, 8.94], [14.13, 12.03, 6.25], [8.57, 6.56, 12.22], [3.44, 2.57, 2.65], [7.69, 3.62, 15.37], [14.9, 1.81, 13.27], [12.04, 3.43, 9.25], [15.0, 8.62, 4.94], [4.18, 14.32, 8.11], [12.05, 0.22, 11.28], [11.65, 12.75, 13.83], [2.66, 13.32, 11.69], [7.07, 3.93, 3.55], [1.98, 10.73, 8.36], [8.87, 13.27, 11.81], [10.46, 3.29, 12.83], [6.5, 7.35, 4.75], [10.57, 13.29, 5.49], [10.75, 9.64, 6.74], [0.08, 3.96, 6.68], [11.93, 12.97, 2.04], [9.07, 10.01, 9.93], [8.92, 1.23, 7.53], [8.82, 0.29, 14.24], [8.31, 10.16, 13.53], [0.36, 2.39, 9.91], [6.48, 13.67, 4.36], [4.85, 9.03, 14.15], [12.84, 0.52, 7.14], [10.09, 7.19, 3.91], [13.22, 7.08, 2.15], [6.07, 10.66, 6.7], [1.65, 8.41, 1.29], [15.01, 11.23, 11.69], [5.57, 13.27, 14.1], [11.58, 6.74, 14.29], [9.73, 4.23, 6.08], [15.03, 13.89, 15.05], [5.68, 11.45, 10.48], [12.97, 3.04, 4.04], [1.68, 0.83, 5.78], [14.01, 9.83, 15.01], [0.73, 5.19, 2.8], [5.56, 1.38, 5.73], [8.42, 12.9, 0.98], [4.44, 6.01, 1.71], [8.11, 7.01, 8.06], [6.11, 0.58, 1.3], [11.37, 6.86, 10.08], [3.51, 5.03, 5.69], [2.76, 0.6, 14.21], [7.81, 7.32, 0.79], [11.88, 12.51, 9.37], [8.6, 10.52, 3.78], [0.15, 1.6, 1.58], [15.45, 11.46, 2.59], [4.33, 7.69, 8.29], [9.52, 0.84, 3.4], [2.84, 14.2, 2.01], [10.66, 9.71, 0.82], [2.24, 11.48, 14.83], [10.6, 4.33, 1.6], [2.51, 12.53, 5.21], [13.89, 9.19, 8.82], [12.1, 0.9, 0.39], [14.34, 14.82, 3.91], [7.96, 13.51, 8.31], [12.77, 6.29, 6.51], [3.05, 8.77, 4.82]], "Mg": [[4.58, 3.37, 14.93], [6.24, 8.27, 10.97], [3.3, 0.84, 10.72], [13.41, 4.64, 12.32], [13.66, 3.97, 0.09], [1.04, 7.16, 7.34], [3.1, 9.91, 11.48], [11.63, 9.75, 12.17], [12.24, 10.17, 3.82], [5.75, 5.92, 13.69]], "Zr": [[2.77, 6.29, 14.28], [5.54, 5.0, 9.95], [3.63, 2.78, 8.31], [5.79, 1.23, 12.83], [8.39, 1.07, 10.99], [3.69, 6.69, 11.58], [2.31, 5.09, 9.45], [6.39, 4.14, 7.32], [14.76, 5.86, 9.55], [1.13, 7.77, 10.41], [3.54, 3.63, 11.98], [5.99, 14.7, 10.93], [15.24, 6.4, 14.78], [8.4, 3.9, 9.64], [6.07, 1.98, 9.57], [1.13, 8.51, 13.26], [14.15, 7.59, 12.04], [1.54, 3.86, 15.01], [0.89, 5.2, 12.23], [6.99, 3.59, 12.16]]}}, "density": {"method": "The volume that VASP's r²SCAN gave after the learned potential's quench.", "known_error": "Against 31 measured amorphous metals it was 3% high on average, and its root-mean-square error in a change was 9%.", "g_per_cm3": 2.17}, "resistivity": {"method": "Calculated by the Kubo–Greenwood formula, in r²SCAN without spin, by our plane-wave PAW DFT code, at 500 eV on a shifted 3×3×3 mesh. The formula's delta function is broadened to a half-width of 0.1 eV at 1/e of its height. The conductivity is averaged over the axes. The structure is VASP's relaxed one, with no thermal motion, so the temperature enters only by the Fermi function. Spin–orbit coupling, localisation beyond the cell, and a real sample's impurities, voids and surfaces are left out.", "known_error": "It narrowly missed our bar on 93 measured amorphous metals with under 40% of Mn, Fe and Co. It was about 10% low on average, and the root-mean-square error of the logarithm was 26% (32% among films), against 53% for one constant. By a split made afterwards, the 71 that are based on transition metals give 21% against 28%, with 83% of clearly different pairs in the right order, where our bar is 85%. All ten that measure over 300 µΩ cm came out at 0.4 to 0.7 of that. Only one of the 93 held nitrogen, and none was a boride or phosphide of an early transition metal.", "cautions": ["Some of these results are doubtful; see the notes after them."], "at_300_k_microohm_cm": 119.0, "at_other_broadenings_microohm_cm": {"0.05 eV": 128.0, "0.2 eV": 122.0, "0.4 eV": 152.0}, "notes_on_the_results": {"cautions": ["In this cell, the program found no broadening at which the conductivity is level at 300 K.", "Among the checked alloys that were calculated at 100 to 200 µΩ cm, one constant did as well as this method (22%), so a small difference from another such alloy may not be real."]}}, "density_of_states": {"method": "Our sums over the same levels, in r²SCAN without spin, by our plane-wave PAW DFT code, each broadened by exp(−x²/s²) with s = 0.15 eV, and counting both spins.", "known_error": "It wasn't checked against measurements. A measured Sommerfeld coefficient is larger than the bare one, by the electrons' coupling to vibrations and spins.", "at_the_fermi_level_per_ev_and_atom": 1.1}, "notes_on_the_results": {"caution": ["Some or all of this alloy's cells have partly unmixed, into domains about as wide as a cell. So the values can depend on the cell's size, and needn't be a uniform glass's."]}, "run_times": ["r²SCAN ground state and Kubo–Greenwood sums in our DFT code (100 atoms): 658 s on 16 vCPUs (AMD EPYC)."]}